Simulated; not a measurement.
{"formula": "C12H10ClIN2", "space_group": "P-1", "property": "relaxed structure and formation energy", "method": {"name": "r²SCAN+rVV10", "program": "dft", "known_error": "On molecular and organic crystals with hydrogen in our tests, none with a Hubbard U, it put 14 formation energies 0.1 eV per atom below their measured enthalpies, and made volumes 5% too small, on average. Its competing phases and elements may have used any of our builds. Put on one zero, their energies agreed within 0.13 meV per atom in nine of ten, but about one magnetic run in fifty ended in another state."}, "notes": ["The values with spin–orbit coupling rest on a further run, with no atom moved. All the others leave it out.", "The hull is built from a list of measured and predicted phases of these elements, in the same method. Most of those were relaxed by a learned potential and then loosely by DFT, which in a few left the potential's cell as it was.", "The formation energy leaves out zero-point energy, which matters with so much hydrogen.", "The cohesive energy is relative to free atoms, and not to free molecules.", "An organic compound can lie far above the hull and still keep, since its bonds change only over high barriers.", "The groups are judged by their atoms' distances, and leave out bonds to metals.", "A label such as C1 counts that element's sites, in the structure's order.", "The formation energy is relative to graphite, H₂ molecules, N₂ molecules, solid I₂ and Cl₂ molecules.", "Our list of phases has no other structure of this formula, so none was compared.", "With spin–orbit coupling a gap in r²SCAN+rVV10 is usually too narrow, so it needn't be nearer the real one than the gap without."], "caution": "Some of these results are doubtful; see the notes after them.", "values": {"formation_energy_eV_per_atom": 0.019, "energy_above_hull_meV_per_atom": 322, "cohesive_energy_eV_per_atom": 4.91, "band_gap_eV": 1.85, "gap_is_direct": false, "least_direct_gap_eV": 1.86, "density_g_per_cm3": 1.92, "volume_Å3_per_atom": 11.43, "magnetic_order": "none", "formation_energy_with_spin_orbit_eV_per_atom": 0.02, "band_gap_with_spin_orbit_eV": 1.64, "least_direct_gap_with_spin_orbit_eV": 1.64, "covalent_groups_of_non_metals_per_formula_unit": {"C12H10ClN2": 1}, "dimensions_of_bonding": 0, "is_polar": false, "nearest_neighbours_Å": {"C–H": 1.08, "C–N": 1.29, "C–C": 1.38, "C–Cl": 1.73, "H–I": 2.9}, "neighbours": {"C1, C4, C5, C7, C8, C10 and C12": "1 H at 1.08 to 1.09 Å and 2 C at 1.38 to 1.40 Å (C–C–C 119 to 121°)", "C2, C3 and C9": "1 H at 1.08 to 1.09 Å, 1 N at 1.29 to 1.35 Å and 1 C at 1.38 to 1.44 Å (N–C–C 120 to 123°)", "C6": "3 C (2 at 1.40 and 1 at 1.44 Å)", "C11": "2 C at 1.39 Å (122° apart) and 1 Cl at 1.73 Å", "H1, H2, H3, H4, H5, H6, H7, H8, H9 and H10": "1 C at 1.08 to 1.09 Å", "N1": "2 C at 1.35 Å and 1 N at 1.40 Å", "N2": "1 C at 1.29 Å and 1 N at 1.40 Å (C–N–N 113°)", "I": "1 H at 2.90 Å", "Cl": "1 C at 1.73 Å"}, "lowest_mixture_of_other_formulas": [{"formula": "C", "share_of_atoms": 0.442}, {"formula": "NH4Cl", "space_group": "P-43m", "share_of_atoms": 0.231, "formation_energy_eV_per_atom": -0.706, "structure_is_from": "the Materials Project"}, {"formula": "NH4I", "space_group": "P4/nmm", "share_of_atoms": 0.231, "formation_energy_eV_per_atom": -0.499, "structure_is_from": "the Materials Project"}, {"formula": "CH4", "space_group": "I-43m", "share_of_atoms": 0.096, "formation_energy_eV_per_atom": -0.258, "structure_is_from": "the Materials Project"}], "energy_above_that_mixture_meV_per_atom": 322}, "structure": {"cell": {"a": 6.307, "b": 7.085, "c": 14.034, "alpha": 76.34, "beta": 80.08, "gamma": 80.05}, "sites": [["C", "2i", 0.0155, 0.2227, 0.028], ["C", "2i", 0.105, 0.3596, 0.1536], ["C", "2i", 0.1303, 0.4437, 0.7016], ["C", "2i", 0.1475, 0.1666, 0.6261], ["C", "2i", 0.162, 0.3046, 0.0638], ["C", "2i", 0.1792, 0.3618, 0.6141], ["C", "2i", 0.1852, 0.806, 0.916], ["C", "2i", 0.1917, 0.0757, 0.5466], ["C", "2i", 0.2354, 0.7523, 0.8257], ["C", "2i", 0.2533, 0.467, 0.52], ["C", "2i", 0.2666, 0.1826, 0.4541], ["C", "2i", 0.298, 0.3779, 0.4396], ["H", "2i", 0.0583, 0.1816, 0.9568], ["H", "2i", 0.0703, 0.3461, 0.7699], ["H", "2i", 0.0847, 0.0876, 0.6987], ["H", "2i", 0.1694, 0.9239, 0.5566], ["H", "2i", 0.2089, 0.428, 0.1853], ["H", "2i", 0.2747, 0.6193, 0.5094], ["H", "2i", 0.32, 0.3263, 0.0215], ["H", "2i", 0.3036, 0.87, 0.9414], ["H", "2i", 0.3546, 0.4596, 0.3665], ["H", "2i", 0.3851, 0.7716, 0.7761], ["N", "2i", 0.0914, 0.6695, 0.7937], ["N", "2i", 0.1524, 0.6217, 0.7004], ["I", "2i", 0.4208, 0.7691, 0.1669], ["Cl", "2i", 0.3181, 0.0667, 0.3549]], "relaxed_in": "r²SCAN+rVV10", "before_relaxation": {"source": "a measured one from the Crystallography Open Database", "space_group": "P-1", "cell": {"a": 6.511, "b": 7.175, "c": 14.223, "alpha": 76.89, "beta": 79.18, "gamma": 80.75}, "sites": [["C", "2i", 0.0076, 0.223, 0.0313], ["C", "2i", 0.1038, 0.3563, 0.1537], ["C", "2i", 0.126, 0.4439, 0.7024], ["C", "2i", 0.1474, 0.1703, 0.6255], ["C", "2i", 0.1541, 0.3004, 0.0648], ["C", "2i", 0.1746, 0.3609, 0.6145], ["C", "2i", 0.1893, 0.8012, 0.9122], ["C", "2i", 0.1951, 0.0819, 0.5461], ["C", "2i", 0.2331, 0.7469, 0.8237], ["C", "2i", 0.2512, 0.4654, 0.5224], ["C", "2i", 0.2645, 0.1855, 0.4564], ["C", "2i", 0.2974, 0.3784, 0.4426], ["H", "2i", 0.0404, 0.1869, 0.9709], ["H", "2i", 0.076, 0.3674, 0.7618], ["H", "2i", 0.0967, 0.1008, 0.6868], ["H", "2i", 0.1798, 0.9524, 0.5539], ["H", "2i", 0.2003, 0.4088, 0.1775], ["H", "2i", 0.2711, 0.5937, 0.5149], ["H", "2i", 0.2863, 0.3148, 0.0274], ["H", "2i", 0.2889, 0.8533, 0.9342], ["H", "2i", 0.349, 0.4464, 0.3811], ["H", "2i", 0.362, 0.7654, 0.784], ["N", "2i", 0.0913, 0.6676, 0.7944], ["N", "2i", 0.1501, 0.6179, 0.7], ["I", "2i", 0.4197, 0.7591, 0.1656], ["Cl", "2i", 0.3207, 0.0715, 0.3568]]}}, "measured": ["Measured at 291 K: a = 6.511 Å, b = 7.175 Å, c = 14.223 Å, α = 76.89°, β = 79.18° and γ = 80.75° (Cui et al., Acta Crystallographica E, 2009; COD 2220820). The relaxed volume is 5.8% smaller. In the measured cell, the relaxed fractional coordinates put every atom but H within 0.08 Å of its measured place, and every H within 0.24 Å. A measured place of H is often rough, above all where it was found with X-rays, which hardly see H and put it too near the atom that it is bonded to."], "notes_on_the_results": {"notes": ["DFT reaches this structure both by itself and after a learned potential has taken the relaxation's first steps. No distortion of lower symmetry was looked for, except any that an order of spins or orbitals brings, so the crystal may be unstable against one.", "Its volume ends 6% smaller than in the measured structure from which it began. The calculation leaves out thermal and zero-point expansion.", "The strongest bonds, judged by their lengths, form separate C₁₂H₁₀N₂Cl groups and single I atoms, and the shortest contact between those is H–H at 2.36 Å. That joins two of one kind of part, and not parts of different kinds. Between atoms other than H it is C–C at 3.16 Å.", "No moments survive from a start with parallel spins.", "The band gap is indirect, from the zone-boundary point k = (0, 0, 0.5) to the zone-boundary point k = (0.5, 0, 0). The least direct gap lies at the zone-boundary point k = (0, 0, 0.5). Here k is in the reciprocal axes of the conventional cell.", "In our tests on crystals of molecules, so narrow a gap in r²SCAN+rVV10 was typically 25 to 40% narrower than HSE06's, which may itself be too narrow."]}, "run_times": {"relaxation_and_ground_state": ["The learned potential PET-MAD, first guess at the structure, which DFT may not use (52 atoms): 22 s on 4 vCPUs (Intel Xeon).", "r²SCAN+rVV10 single point, 3 runs (52 atoms): from 8 s (16 k-points) to 18 s (18 k-points, spin-polarised) on 16 vCPUs, summing to 36 s.", "r²SCAN+rVV10 relaxation, 3 runs (52 atoms): from 26 s (12 k-points, 11 steps) to 1.8 min (80 k-points, 2 steps) on 16 vCPUs (Intel Xeon), summing to 3.2 min.", "r²SCAN+rVV10 single point with band energies, 2 runs (52 atoms, 18 k-points): 13 s (bands at 47 k-points) and 53 s (bands at 103 k-points) on 16 vCPUs.", "r²SCAN+rVV10+SOC single point with band energies, 2 runs (52 atoms, 16 k-points): 21 s (with a search for the band edges over many further k-points) and 43 s (bands at 13 k-points) on 16 vCPUs.", "Together these used 96 vCPU-minutes."]}}